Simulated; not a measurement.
{"formula": "Ce6Pa4O19", "space_group": "Cm", "property": "relaxed structure and formation energy", "method": {"name": "r²SCAN", "program": "dft", "known_error": "On compounds of Pa to Cm in our tests, with or without rVV10, it missed over 50 measured formation enthalpies by 0.07 to 0.08 eV per atom and 147 volumes by 2.2% on average. Its competing phases and elements may have used any of our builds. Put on one zero, their energies agreed within 0.13 meV per atom in nine of ten, but about one magnetic run in fifty ended in another state."}, "notes": ["The values with spin–orbit coupling rest on a further run, with no atom moved and the spins started along c. All the others leave it out. With Pa to Cm we haven't tested the coupling's effect on the formation energy against measurement, and it can differ much between functionals and between programs.", "The hull is built from a list of measured and predicted phases of these elements, in the same method. Most of those were relaxed by a learned potential and then loosely by DFT, which in a few left the potential's cell as it was.", "In our tests the cohesive energies of Th to Cm missed by up to 1 eV per atom.", "A label such as Ce1 counts that element's sites, in the structure's order.", "The formation energy is relative to fcc Ce, tetragonal Pa and O₂ molecules.", "Our list of phases has no other structure of this formula, so none was compared.", "Few compounds of Pa have been made, so a missing competing phase is likelier than usual.", "r²SCAN leaves the 4f electron of trivalent Ce at the Fermi level, which can make an insulator a metal. A partly filled 4f shell has several states in r²SCAN, and a calculation can end in one that is up to 0.1 eV per atom above the lowest.", "Protactinium has no stable isotope, so this crystal is radioactive.", "Without a U, r²SCAN can turn an insulating oxide or halide with moments into a metal.", "r²SCAN can give a metal moments that are too large, or that the real one lacks, and can choose the wrong order.", "The moment on Ce is the spin alone, without the orbital moment, which opposes the spin and is usually larger."], "caution": "Some of these results are doubtful; see the notes after them.", "structure": {"cell": {"a": 6.768, "b": 19.317, "c": 6.756, "beta": 108.64}, "sites": [["Ce", "2a", 0, 0, 0], ["Ce", "2a", 0.4711, 0, 0.4718], ["Ce", "4b", 0.4711, 0.1079, 0.0002], ["Ce", "4b", 0.4736, 0.4015, 0.4965], ["Pa", "4b", 0.471, 0.3021, 0.9968], ["Pa", "4b", 0.4743, 0.1995, 0.4991], ["O", "2a", 0.102, 0, 0.3702], ["O", "2a", 0.3717, 0, 0.0985], ["O", "2a", 0.8347, 0, 0.6359], ["O", "4b", 0.0936, 0.3893, 0.3721], ["O", "4b", 0.0992, 0.1107, 0.8769], ["O", "4b", 0.1018, 0.2915, 0.8677], ["O", "4b", 0.104, 0.2021, 0.3678], ["O", "4b", 0.3387, 0.2943, 0.6268], ["O", "4b", 0.3437, 0.3959, 0.1003], ["O", "4b", 0.3459, 0.2073, 0.1302], ["O", "4b", 0.3704, 0.105, 0.6269]], "relaxed_in": "r²SCAN", "before_relaxation": {"source": "a guess, made by putting other elements into another crystal's structure, and relaxing or resizing it with learned potentials", "space_group": "Cm", "cell": {"a": 6.75, "b": 19.375, "c": 6.748, "beta": 109.16}, "sites": [["Ce", "2a", 0, 0, 0], ["Ce", "2a", 0.4725, 0, 0.4729], ["Ce", "4b", 0.4726, 0.1075, 0.0001], ["Ce", "4b", 0.4755, 0.4014, 0.4965], ["Pa", "4b", 0.4724, 0.3018, 0.9971], ["Pa", "4b", 0.4754, 0.1995, 0.4994], ["O", "2a", 0.1035, 0, 0.369], ["O", "2a", 0.3734, 0, 0.0982], ["O", "2a", 0.8373, 0, 0.6357], ["O", "4b", 0.0938, 0.3895, 0.3717], ["O", "4b", 0.1007, 0.1106, 0.8778], ["O", "4b", 0.103, 0.292, 0.8681], ["O", "4b", 0.1054, 0.2021, 0.3682], ["O", "4b", 0.3406, 0.294, 0.6262], ["O", "4b", 0.3442, 0.3958, 0.1005], ["O", "4b", 0.3477, 0.2075, 0.1302], ["O", "4b", 0.3717, 0.1048, 0.6281]]}}, "values": {"formation_energy_eV_per_atom": -3.883, "energy_above_hull_meV_per_atom": 32, "cohesive_energy_eV_per_atom": 7.45, "band_gap_eV": 0.0, "states_at_fermi_level_per_eV_per_atom": 0.55, "unenhanced_sommerfeld_coefficient_mJ_per_K2_per_mol_of_atoms": 1.29, "density_g_per_cm3": 8.21, "volume_Å3_per_atom": 14.43, "magnetic_order": "ferromagnetic", "kind_of_order_is_decided_in_this_method": false, "net_moment_μB_per_formula_unit": 6.0, "formation_energy_with_spin_orbit_eV_per_atom": -3.895, "band_gap_with_spin_orbit_eV": 0.0, "states_at_fermi_level_with_spin_orbit_per_eV_per_atom": 0.7, "dimensions_of_bonding": 3, "is_polar": true, "nearest_neighbours_Å": {"Pa–O": 2.17, "Ce–O": 2.35}, "neighbours": {"Ce1 and Ce2": "7 O at 2.35 to 2.48 Å", "Ce3": "7 O at 2.35 to 2.42 Å", "Ce4": "8 O at 2.36 to 2.55 Å [CeO₈ cube]", "Pa1 and Pa2": "8 O at 2.17 to 2.41 Å [PaO₈ cube]", "O1 and O2": "4 Ce at 2.35 to 2.39 Å", "O3": "4 Ce (2 at 2.35 and 2 at 2.44 Å)", "O4, O5, O9 and O11": "1 Pa at 2.17 to 2.23 Å and 3 Ce at 2.38 to 2.55 Å", "O6, O8 and O10": "3 Pa at 2.30 to 2.41 Å and 1 Ce at 2.38 to 2.53 Å", "O7": "3 Pa at 2.38 Å and 1 Ce at 2.46 Å"}, "shortest_distances_of_other_pairs_Å": {"Ce–Ce": 3.72, "Ce–Pa": 3.75, "Pa–Pa": 3.91}, "lowest_mixture_of_other_formulas": [{"formula": "CePaO4", "space_group": "R-3m", "share_of_atoms": 0.724, "formation_energy_eV_per_atom": -3.968, "structure_is_from": "Alexandria"}, {"formula": "Ce6PaO12", "space_group": "R-3", "share_of_atoms": 0.273, "formation_energy_eV_per_atom": -3.814, "structure_is_from": "Alexandria"}, {"formula": "Pa", "share_of_atoms": 0.003}], "energy_above_that_mixture_meV_per_atom": 32}, "notes_on_the_results": {"notes": ["DFT reaches this structure both by itself and after a learned potential has taken the relaxation's first steps. No distortion of lower symmetry was looked for, except any that an order of spins or orbitals brings, so the crystal may be unstable against one.", "The states at the Fermi level are averaged over about 0.1 eV. Its bands overlap so little that this average may be what gives it most of them, so they and the Sommerfeld coefficient are only rough.", "Through their 7 O, Ce1 and Ce2 each share edges with 7 Ce and 2 Pa, and corners with 3 Ce. Through its 7 O, Ce3 shares edges with 4 Ce and 5 Pa, and corners with 3 Ce. Through its 8 O, Ce4 shares edges with 7 Ce and 5 Pa. Through its 8 O, each Pa shares edges with 6 Ce and 6 Pa.", "The relaxed crystal is itself among the listed phases, one built by analogy with a form of Ce₆Th₄O₁₉.", "The magnetic order is undecided, since the lowest states are too close to rank with confidence.", "Any gap is under 0.05 eV, as the valence and conduction bands touch or nearly do. They are at most 0.03 eV apart.", "Spin–orbit coupling's change in the states at the Fermi level is so large that it may come from a sharp peak in the density of states, and is then unreliable."]}, "run_times": {"relaxation_and_ground_state": ["The learned potential PET-MAD, first guess at the structure, which DFT may not use (29 atoms): 12 s on 4 vCPUs (AMD EPYC).", "r²SCAN single point, 32 runs: from 21 s (29 atoms, 48 k-points, light settings) to 9.3 min (58 atoms, 128 k-points, spin-polarised) on 16 vCPUs, summing to 79 min.", "r²SCAN relaxation, 2 runs (29 atoms, spin-polarised): 2.3 min (96 k-points, 7 steps) and 3.0 min (48 k-points, 6 steps) on 16 vCPUs.", "r²SCAN single point, 21 runs (spin-polarised, light settings): from 3.6 min to 1.8 h (both of those: 58 atoms, 24 k-points) on 16 vCPUs, summing to 8.6 h.", "r²SCAN single point, 2 runs (spin-polarised): 38 min (29 atoms, 256 k-points) and 75 min (58 atoms, 24 k-points, light settings) on 32 vCPUs.", "r²SCAN single point, with its SCF unconverged, 6 runs (spin-polarised): from 9.4 min (58 atoms, 24 k-points, light settings) to 88 min (116 atoms, 16 k-points, light settings) on 16 vCPUs, summing to 3.3 h.", "r²SCAN single point, out of memory (116 atoms, 16 k-points, spin-polarised, light settings): 3 s on 32 vCPUs (Intel Xeon).", "r²SCAN single point with band energies, 2 runs (29 atoms, 256 k-points, spin-polarised): 2.7 min (bands at 34 k-points) and 3.5 min (bands at 155 k-points) on 16 vCPUs (AMD EPYC).", "r²SCAN single point with density of states (29 atoms, 48 k-points, 384-point k-mesh for the density of states, spin-polarised): 8.7 min on 16 vCPUs (AMD EPYC).", "r²SCAN+SOC single point with density of states, with its SCF unconverged (29 atoms, 48 k-points, 384-point k-mesh for the density of states): 18 min on 16 vCPUs (AMD EPYC).", "r²SCAN+SOC single point with density of states (29 atoms, 48 k-points, 384-point k-mesh for the density of states): 96 min on 32 vCPUs (AMD EPYC).", "Together these used 333 vCPU-hours."]}}